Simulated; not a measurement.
{"step": "Al(N(CH3)2)2F* → Al(N(CH3)2)F* + N(CH3)2*", "face": "IrAl(110)", "about": "Part of a network of reactions for the thermal atomic layer deposition of IrAl on itself. The slab was cut from the crystal at rev-vdW-DF2's lattice (a = 3.006 Å), and is 6.5 Å thick, with its lowest 50% of atoms held and Al and Ir outermost. In rev-vdW-DF2 it had the lowest surface energy, by only 1 to 3%, of 8 endings of 5 low-index faces that aren't polar, each in its smallest cell, at chemical potentials midway between those of the film's equilibria with its two neighbouring solids. In rev-vdW-DF2's tests of this slab with Cl, CO and an adatom, a finer k-mesh than the energies' moved an energy of adsorption by up to 0.04 eV (2.2%), a wider cell (where the site was the same) by 0.02 eV (1.0%), and more held layers by 0.08 eV (4.1%), where the percentages are of those energies' mean size.", "method": "Plane-wave PAW DFT in our DFT code. rev-vdW-DF2 made the structures and vibrations, from starts that learned potentials proposed, and r²SCAN+rVV10, optB88-vdW and RPBE are single points on those structures. optB88-vdW is close kin to rev-vdW-DF2, so their agreement shows little, and RPBE has no dispersion, so it binds large fragments too weakly. A star marks what is adsorbed. Each fragment is alone in its cell on a clean face, where a film that grows is crowded and rough. Energies are electronic, with no zero-point energy unless they say so. The slab is Al32Ir32, with its lowest 32 atoms held, in a cell of 1.02 nm² by 25 Å, with a dipole correction. Its k-mesh is 2×2 shifted for structures and 3×3 for energies, which are extrapolated from a Gaussian smearing of 0.2 eV. Each energy had a search for lower electronic states. rev-vdW-DF2's also tested for a magnet, and the other methods have spin only where it found one. Wavenumbers are with the slab held still, so by the reduced mass the stretch of a bond to one of its atoms is too low, by up to about half where that atom is much the lighter. Reactants and products are each at their lowest found, and apart, from runs that aren't among those timed here. Free molecules and solids were relaxed in rev-vdW-DF2 too, in cells and meshes of their own, and each method has one cutoff for them and the slab. Atoms count as bonded within 1.22 times the sum of their covalent radii plus 0.1 Å, and hollows of different stacking aren't told apart.", "search": "The learned potential PET-MAD began 18 scans and 40 guesses with the bonds half made, and refined the lowest, which it also tried at 24 other places. Another learned potential climbed from 32 copies of the lowest tops. DFT tried 2 of the lowest paths, and a lower one may exist. Moves between sites and conformers are taken to be faster than the step. One calculator jumped between all these structures, which is the likely cause of any warning on its trajectory's energy.", "known_errors": ["Against 15 barriers of small molecules on Ru, Rh, Ir and NiAl, derived from measurements (three are those of functionals that match molecular beams, one of them RPBE), the mean absolute error was 0.41 eV (46% of the mean size) in rev-vdW-DF2, 0.50 (55%) in r²SCAN+rVV10, 0.35 (39%) in optB88-vdW and 0.16 (18%) in RPBE. On average rev-vdW-DF2 put the 7 from the gas 0.56 eV (77%) too low, the 5 splittings on the surface 0.29 eV (31%) too low and the 3 recombinations 0.28 eV (22%) too high. In rev-vdW-DF2, 29 differences between them of over 0.2 eV (0.87 on average) were 58% off, and 86% had the right sign. So rev-vdW-DF2 missed our pass mark (0.2 eV and 25%, with differences under 50% off and 85% right in sign). RPBE met it. Trends between faces are barely tested. No measured case had a halogen, a precursor or a large ligand, or was on Mo or a silicide.", "In all 26 whole reactions that were checked against tabulated enthalpies (of metal halides, carbonyls and RuO₄), all four methods put the way from the gaseous precursor to the film too far uphill, by a mean 1.6 to 1.9 eV a molecule (47% to 57% of the mean size). Their spread doesn't show this error, and how it's shared among the steps is unknown.", "A random 162 steps were searched again on PET-MAD alone, about three times as hard and from another seed. In rev-vdW-DF2 its top was over 0.1 eV lower (about 14% of a typical barrier) in 24, and that much higher in 11. Only 10 of the lower ones were converged saddles that lead to the products, and those were at most 0.5 eV lower.", "As a test of the program alone, VASP made r²SCAN+rVV10 single points on the same structures for 1099 steps of smaller fragments without spin. Its barriers differed from our DFT code's by a mean 0.004 eV (0.6% of their mean size), and by at most 0.03."], "outcome": "The top is a saddle that was converged on DFT's forces, with a negative curvature along its mode. DFT relaxations from its two sides gave the structures before and after it. Those could stop at 0.05 eV/Å, so either may be a shelf and no true minimum.", "top_above_the_reactants_eV": {"rev-vdW-DF2": 0.85, "r²SCAN+rVV10": 0.86, "optB88-vdW": 0.9, "RPBE": 0.83, "range": "0.07 eV, 8% of their mean size (0.05 eV without RPBE)"}, "top_above_the_free_molecule_eV": {"rev-vdW-DF2": -2.13, "r²SCAN+rVV10": -2.35, "optB88-vdW": -2.24, "RPBE": -0.59, "range": "1.76 eV, 96% of their mean size (0.22 eV without RPBE)", "signs": "agree"}, "reaction_energy_eV": {"rev-vdW-DF2": 0.15, "r²SCAN+rVV10": 0.06, "optB88-vdW": 0.3, "RPBE": 0.18, "range": "0.24 eV, 139% of their mean size (0.24 eV without RPBE)", "signs": "agree"}, "rates": {"about": "By transition-state theory, at kT/h over the highest in free energy of the top and the two sides, with no tunnelling, diffusion or count of equivalent paths. Where two fragments meet, a constant is per site, and is to be multiplied by both coverages. The adsorbate's atoms vibrate harmonically on a rigid slab, with imaginary modes and those under 50 cm⁻¹ raised to that, which understates the entropy of what is loosely bound.", "°C": [200, 300, 400], "forward": {"rev-vdW-DF2_zero_point_change_to_the_top_eV": -0.06, "rev-vdW-DF2_prefactor_over_the_top_at_300_°C_per_s": "1.9e+13", "log10_rate_constant_per_s": {"rev-vdW-DF2": [4.9, 6.4, 7.5], "r²SCAN+rVV10": [4.7, 6.2, 7.3], "optB88-vdW": [4.3, 5.9, 7.0], "RPBE": [5.0, 6.5, 7.5], "range": [0.7, 0.6, 0.5], "range_without_RPBE": [0.6, 0.5, 0.5]}}, "backward": {"rev-vdW-DF2_zero_point_change_to_the_top_eV": -0.02, "rev-vdW-DF2_prefactor_over_the_top_at_300_°C_per_s": "9.8e+12", "log10_rate_constant_per_s": {"rev-vdW-DF2": [5.7, 7.0, 7.9], "r²SCAN+rVV10": [4.6, 6.1, 7.2], "optB88-vdW": [6.8, 7.9, 8.7], "RPBE": [6.2, 7.4, 8.3], "range": [2.2, 1.8, 1.5], "range_without_RPBE": [2.2, 1.8, 1.5]}}, "from_the_gas": {"about": "Of an ideal gas that is trapped at every collision, and then either leaves or takes this step, on 15 sites a nm².", "collisions_per_site_and_s_at_10_Pa": [7000.0, 6300.0, 5800.0], "log10_chance_per_collision": {"rev-vdW-DF2": [0.0, 0.0, 0.0], "r²SCAN+rVV10": [0.0, 0.0, 0.0], "optB88-vdW": [0.0, 0.0, 0.0], "RPBE": [-0.7, -1.6, -2.2], "range": [0.7, 1.6, 2.2], "range_without_RPBE": [0.0, 0.0, 0.0]}}}, "in_rev-vdW-DF2": {"apart": {"Al(N(CH3)2)2F*": "Al to 2 Al and 1 Ir; N to 1 Al (×2)", "Al(N(CH3)2)F*": "Al to 2 Al and 2 Ir; N to 1 Al", "N(CH3)2*": "N to 1 Al and 1 Ir"}, "along_the_path": {"before": {"eV_against_the_top_on_the_structures_mesh": -0.88, "parting_Al1–N6_Å": 1.98, "bonded": "Al to 2 Al and 1 Ir; N to 1 Al (×2)"}, "top": {"eV_against_the_top_on_the_structures_mesh": 0.0, "parting_Al1–N6_Å": 2.87, "bonded": "Al to 2 Al and 1 Ir; N to 1 Al (×2)"}, "after": {"eV_against_the_top_on_the_structures_mesh": -0.64, "parting_Al1–N6_Å": 3.48, "bonded": "Al to 2 Al and 2 Ir; N to 1 Al and 1 Ir; N to 1 Al"}}, "at_the_top": {"bonds_to_the_slab_Å": {"Al1–Ir(s)": [2.38], "Al1–Al(s)": [2.85, 2.96], "N6–Al(s)": [1.91], "N15–Al(s)": [2.04]}, "own_bonds_Å": {"C2–N6": 1.46, "N6–C7": 1.46, "Al1–N15": 1.94, "C11–N15": 1.48, "N15–C16": 1.48, "Al1–F20": 1.68}, "bader_charge_e": -0.17, "bader_charges_e": {"Al1": 2.21, "C2": 0.31, "N6": -1.29, "C7": 0.31, "C11": 0.28, "N15": -1.49, "C16": 0.28, "F20": -0.88}, "work_function_eV": {"clean": 5.22, "with_it": 4.55}, "d_band_centre_of_the_bonded_atoms_when_clean_eV": -1.69, "largest_move_of_a_slab_atom_Å": 0.42, "wavenumbers_cm-1": "151i 56 80 86 92 120 124 168 178 186 209 234 240 243 251 256 277 288 320 366 467 483 521 775 880 910 1018 1021 1062 1076 1088 1107 1121 1141 1205 1206 1373 1380 1392 1399 1409 1420 1423 1428 1434 1443 1451 1453 2848 2867 2893 2904 2911 2919 2946 2954 2958 2971 2977 2979", "structure_Å": "Al1 0.00 0.00 2.10; C2 -2.63 2.31 2.86; H3 -3.05 3.27 3.20; H4 -3.40 1.81 2.23; H5 -2.44 1.68 3.75; N6 -1.40 2.51 2.10; C7 -0.43 3.22 2.92; H8 -0.21 2.64 3.84; H9 0.52 3.37 2.38; H10 -0.81 4.21 3.23; C11 2.65 0.73 3.10; H12 3.73 0.50 3.07; H13 2.49 1.69 2.60; H14 2.34 0.82 4.16; N15 1.89 -0.34 2.42; C16 2.07 -1.60 3.18; H17 1.49 -2.42 2.71; H18 1.75 -1.48 4.22; H19 3.14 -1.90 3.16; F20 -0.74 -0.07 3.60; Al(s) -1.28 1.96 0.27; Al(s) 2.24 -0.52 0.42; Ir(s) -0.43 -0.52 -0.18"}}, "notes": ["No barrier was sought between the gas and its adsorbed state."], "run_times": ["a search for a fragment's poses with the learned potential PET-MAD (84 atoms): 593 s on 16 vCPUs (Intel Xeon).", "a search for a step's saddles with the learned potential PET-MAD (84 atoms): 394 s on 16 vCPUs (AMD EPYC).", "rev-vdW-DF2 search for a saddle and its ends in our DFT code, with the learned potential PET-MAD choosing the steps (84 atoms): 573 s on 16 vCPUs (AMD EPYC).", "rev-vdW-DF2 relaxation of a slab in our DFT code (64 atoms): 18 s on 16 vCPUs (AMD EPYC).", "rev-vdW-DF2 single point on a slab in our DFT code, with a search for lower electronic states, 3 runs (64 to 84 atoms): 13 to 627 s each on 16 vCPUs (AMD EPYC, Intel Xeon).", "r²SCAN+rVV10 single point on a slab in our DFT code, with a search for lower electronic states, 2 runs (64 to 84 atoms): 79 to 327 s each on 16 vCPUs (AMD EPYC, Intel Xeon).", "optB88-vdW single point on a slab in our DFT code, with a search for lower electronic states, 2 runs (64 to 84 atoms): 30 to 34 s each on 16 vCPUs (AMD EPYC).", "RPBE single point on a slab in our DFT code, with a search for lower electronic states, 2 runs (64 to 84 atoms): 19 to 55 s each on 16 vCPUs (AMD EPYC).", "searches for saddles and their ends with a learned potential, and not DFT (84 atoms): 23 s on one shared H100.", "rev-vdW-DF2 force constants of an adsorbate by finite differences in our DFT code, 4 runs (84 atoms): 409 to 816 s each on 16 vCPUs (AMD EPYC, Intel Xeon)."]}